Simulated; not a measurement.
{"material": "amorphous Hf₀.₆Al₀.₄O₁.₃₁N₀.₃₃ on 4H-SiC", "family": "amorphous insulators on GaN and silicon carbide", "design": {"channel": "4H-SiC", "host": "Hf", "guest": "Al", "share": 0.4, "nitrogen": 0.2}, "what": "one cell of amorphous Hf₀.₆Al₀.₄O₁.₃₁N₀.₃₃", "formula": "Al17Hf25N13O56", "method": "Quenched from the melt with the learned potential PET-MAD, which also gave the vibrations, and relaxed with its cell in r²SCAN (our DFT code). The gap with vibrations is from one snapshot, so its difference from the gap at rest is noisy. A gap is at Γ. It passes over one filled level for every 20 anions, and up to as many empty ones that are spread over fewer than ten atoms. The optical permittivity is from r²SCAN in VASP.", "check_against_measurements": {"summary": "Barriers for holes were compared with 18 photoemission values from three groups, mostly of simple oxides on GaN. A change of insulator within one group's values was 0.63 eV off, against 1.03 eV for predicting no change, but among the metal oxides alone it was hardly better than predicting no change. Barriers for electrons failed the same check (1.6 eV off, no better than no change), and oxynitrides, the interface's own dipole and the other properties are unchecked.", "properties": {"barrier for holes": {"bar": "missed, with an error in a change of 0.63 eV, where 0.5 was allowed and predicting no change gives 1.03", "least_change_taken_as_resolved": "0.65 eV"}}, "failed": {"barrier for electrons": "an error in a change of 1.63 eV, against a bar of 0.50 and 1.60 for predicting no change"}}, "known_limit": "Against 12 measured cases on GaN and SiC, ten of this method's conduction edges were within about 0.8 eV, as often high as low. MgO's was about 3 eV too low, and that of an oxide of Al and Ti 1.5 eV too high. So a change in the barrier for electrons between insulators was no better than predicting none.", "caveats": ["By our own rule, a cell is partly crystallised if its cations' strongest Bragg peak is over half a perfect crystal's. Glassy ones have 0.15 to 0.4 of it, and some lie between.", "The hybrid's gaps of these glasses can miss those of real films by about 2 eV either way. Silica's is 9.9 eV against a measured 8.9 (Afanas'ev and Stesmans, 2000), and MgO's barriers on GaN are 2.3 eV for holes and 0.1 for electrons, against a measured 1.2 and 2.8 (Supardan and colleagues, 2019)."], "quench_ps": 13.8, "partly_crystallised": false, "density_g_cm3": 7.5, "optical_permittivity_zz": 4.236, "gap_ev": {"r2scan": 3.728, "hse06": 4.613, "dielectric_dependent_pbe0": 5.244, "dielectric_dependent_pbe0_with_vibrations": 4.867}, "cations": {"Al": {"anions_around": 4.647, "median_bond_angstrom": 1.841}, "Hf": {"anions_around": 6.32, "median_bond_angstrom": 2.133}}, "largest_force_left_ev_angstrom": 0.037, "structure_from_learned_potential": {"lattice_angstrom": [[11.117, 0.0, 0.0], [0.0, 11.117, 0.0], [0.0, 0.0, 11.117]], "sites_fractional": [["O", 0.0338, 0.8591, 0.32], ["O", 0.975, 0.0888, 0.9588], ["O", 0.1954, 0.1405, 0.8997], ["Hf", 0.4561, 0.1976, 0.7087], ["O", 0.708, 0.6346, 0.9708], ["Hf", 0.5543, 0.9036, 0.2643], ["Hf", 0.8809, 0.969, 0.2797], ["O", 0.9487, 0.6666, 0.0188], ["Hf", 0.7757, 0.7989, 0.0091], ["O", 0.3847, 0.8959, 0.1832], ["O", 0.4262, 0.2986, 0.2547], ["O", 0.4203, 0.2151, 0.8863], ["N", 0.3201, 0.4174, 0.0033], ["N", 0.1718, 0.6121, 0.9214], ["O", 0.1027, 0.2565, 0.1284], ["Hf", 0.2435, 0.2578, 0.5288], ["Al", 0.763, 0.2975, 0.9241], ["Hf", 0.9994, 0.4802, 0.9926], ["O", 0.7153, 0.966, 0.92], ["Hf", 0.098, 0.2314, 0.7532], ["O", 0.8099, 0.1971, 0.8014], ["Al", 0.3568, 0.0895, 0.9647], ["Al", 0.2607, 0.6277, 0.6058], ["Hf", 0.8795, 0.0197, 0.815], ["O", 0.1215, 0.9851, 0.1194], ["N", 0.1059, 0.3629, 0.8926], ["O", 0.8621, 0.3562, 0.3254], ["O", 0.4132, 0.1963, 0.5105], ["Al", 0.4016, 0.4284, 0.3539], ["O", 0.4991, 0.0198, 0.0124], ["N", 0.8811, 0.0927, 0.4439], ["O", 0.8771, 0.8331, 0.8579], ["Al", 0.8089, 0.3199, 0.6916], ["O", 0.8818, 0.1131, 0.1849], ["N", 0.8605, 0.831, 0.1608], ["O", 0.5228, 0.3816, 0.4438], ["Hf", 0.4655, 0.307, 0.0606], ["N", 0.5386, 0.7423, 0.3441], ["Al", 0.6542, 0.735, 0.478], ["N", 0.2691, 0.3038, 0.7003], ["O", 0.6694, 0.2464, 0.2995], ["Al", 0.995, 0.5087, 0.6796], ["N", 0.0211, 0.0596, 0.7114], ["O", 0.7639, 0.9722, 0.655], ["O", 0.6574, 0.1561, 0.5038], ["Hf", 0.2605, 0.5831, 0.0859], ["Hf", 0.2559, 0.4683, 0.8283], ["Al", 0.7313, 0.5677, 0.8298], ["Al", 0.6217, 0.0938, 0.952], ["O", 0.7833, 0.3544, 0.54], ["O", 0.7087, 0.9511, 0.3554], ["O", 0.9323, 0.5727, 0.5538], ["Hf", 0.6064, 0.9333, 0.7324], ["O", 0.2525, 0.3655, 0.3825], ["Al", 0.958, 0.1985, 0.0817], ["Hf", 0.5778, 0.6192, 0.1761], ["O", 0.4924, 0.0548, 0.3531], ["O", 0.4193, 0.6695, 0.0472], ["O", 0.5074, 0.8158, 0.8382], ["O", 0.3857, 0.568, 0.715], ["O", 0.5706, 0.4478, 0.1109], ["O", 0.0876, 0.5229, 0.1399], ["O", 0.7447, 0.4107, 0.8119], ["O", 0.3129, 0.8656, 0.4076], ["Hf", 0.822, 0.5108, 0.412], ["Al", 0.544, 0.2155, 0.3978], ["O", 0.5672, 0.7908, 0.606], ["O", 0.9145, 0.5718, 0.8099], ["N", 0.6434, 0.24, 0.02], ["O", 0.5891, 0.1031, 0.7954], ["O", 0.2357, 0.0889, 0.3569], ["Hf", 0.3759, 0.0108, 0.4875], ["O", 0.0641, 0.9214, 0.5284], ["Al", 0.4708, 0.7114, 0.7218], ["Hf", 0.9908, 0.7444, 0.4907], ["O", 0.2531, 0.0565, 0.6165], ["O", 0.0489, 0.7515, 0.6755], ["Hf", 0.0286, 0.7224, 0.8558], ["O", 0.3955, 0.5515, 0.25], ["O", 0.953, 0.6284, 0.3414], ["O", 0.5484, 0.3406, 0.6857], ["Hf", 0.3283, 0.6909, 0.3604], ["Hf", 0.1599, 0.9074, 0.6813], ["O", 0.6044, 0.8106, 0.1071], ["N", 0.3221, 0.1811, 0.093], ["Al", 0.79, 0.2391, 0.4197], ["N", 0.2046, 0.7264, 0.2132], ["Hf", 0.4332, 0.8437, 0.0089], ["O", 0.1804, 0.6759, 0.4732], ["O", 0.9647, 0.3542, 0.6987], ["O", 0.3802, 0.5617, 0.492], ["O", 0.4823, 0.0119, 0.6321], ["O", 0.3084, 0.7762, 0.6693], ["Hf", 0.5346, 0.4904, 0.5935], ["Al", 0.0056, 0.0722, 0.5441], ["Hf", 0.7323, 0.3682, 0.1808], ["Al", 0.7441, 0.0233, 0.5009], ["O", 0.6686, 0.5768, 0.5027], ["Al", 0.1278, 0.0054, 0.9646], ["O", 0.8113, 0.7821, 0.4824], ["Hf", 0.2465, 0.2269, 0.2454], ["O", 0.1526, 0.5301, 0.6774], ["O", 0.6077, 0.6019, 0.7364], ["O", 0.2942, 0.9438, 0.9503], ["Hf", 0.2083, 0.912, 0.2507], ["Al", 0.2067, 0.2771, 0.0001], ["O", 0.0777, 0.2151, 0.5474], ["N", 0.8732, 0.3447, 0.0416], ["Hf", 0.0068, 0.7078, 0.1954], ["N", 0.7243, 0.5449, 0.2529], ["O", 0.1041, 0.8884, 0.8588]]}, "structure_after_r2scan": {"lattice_angstrom": [[10.523, 0.31, -0.131], [0.31, 11.268, -0.146], [-0.131, -0.146, 11.214]], "sites_fractional": [["O", 0.0261, 0.8719, 0.3519], ["O", 0.9747, 0.1182, 0.9504], ["O", 0.2006, 0.1499, 0.9098], ["Hf", 0.4568, 0.2024, 0.7139], ["O", 0.7004, 0.6414, 0.9831], ["Hf", 0.5227, 0.9065, 0.2751], ["Hf", 0.875, 0.99, 0.282], ["O", 0.9409, 0.6838, 0.0111], ["Hf", 0.7751, 0.8191, 0.0114], ["O", 0.3676, 0.9093, 0.1571], ["O", 0.4352, 0.3074, 0.2577], ["O", 0.4476, 0.2064, 0.8944], ["N", 0.3274, 0.42, 0.0008], ["N", 0.1739, 0.6174, 0.9076], ["O", 0.1174, 0.261, 0.1408], ["Hf", 0.2263, 0.3248, 0.5525], ["Al", 0.7766, 0.2851, 0.9364], ["Hf", 0.9794, 0.4857, 0.9883], ["O", 0.7526, 0.9933, 0.9509], ["Hf", 0.0864, 0.2297, 0.7694], ["O", 0.7944, 0.1914, 0.8007], ["Al", 0.3602, 0.09, 0.959], ["Al", 0.2628, 0.6178, 0.6015], ["Hf", 0.8674, 0.0033, 0.8006], ["O", 0.1166, 0.0046, 0.1152], ["N", 0.099, 0.3714, 0.9], ["O", 0.8722, 0.3525, 0.3561], ["O", 0.3658, 0.1914, 0.5401], ["Al", 0.3836, 0.4311, 0.3556], ["O", 0.5055, 0.0065, 0.9942], ["N", 0.8775, 0.087, 0.4609], ["O", 0.8395, 0.818, 0.8351], ["Al", 0.7679, 0.3191, 0.7082], ["O", 0.8865, 0.1374, 0.1988], ["N", 0.8745, 0.8485, 0.1606], ["O", 0.4902, 0.3596, 0.4623], ["Hf", 0.4771, 0.3074, 0.0698], ["N", 0.5375, 0.7282, 0.3207], ["Al", 0.6344, 0.7243, 0.4655], ["N", 0.2721, 0.2953, 0.7304], ["O", 0.6749, 0.2534, 0.3096], ["Al", 0.981, 0.4959, 0.6768], ["N", 0.0309, 0.0573, 0.7147], ["O", 0.7514, 0.9634, 0.6495], ["O", 0.6406, 0.1643, 0.5037], ["Hf", 0.2629, 0.5889, 0.0824], ["Hf", 0.2603, 0.4626, 0.833], ["Al", 0.734, 0.5685, 0.8451], ["Al", 0.6185, 0.0974, 0.9388], ["O", 0.7475, 0.3682, 0.5574], ["O", 0.6941, 0.9742, 0.3295], ["O", 0.9272, 0.5826, 0.5605], ["Hf", 0.5652, 0.9156, 0.6839], ["O", 0.2384, 0.3573, 0.3758], ["Al", 0.9736, 0.1985, 0.0913], ["Hf", 0.6106, 0.6245, 0.1568], ["O", 0.4444, 0.0905, 0.3352], ["O", 0.4262, 0.6719, 0.0478], ["O", 0.5156, 0.8057, 0.8267], ["O", 0.3907, 0.5422, 0.7071], ["O", 0.5816, 0.4495, 0.1321], ["O", 0.083, 0.5319, 0.1287], ["O", 0.7528, 0.4126, 0.8467], ["O", 0.3425, 0.8724, 0.3758], ["Hf", 0.8368, 0.5198, 0.4048], ["Al", 0.5357, 0.2184, 0.3824], ["O", 0.539, 0.7488, 0.5961], ["O", 0.9108, 0.5716, 0.8072], ["N", 0.6552, 0.2333, 0.0291], ["O", 0.5809, 0.0698, 0.7778], ["O", 0.2028, 0.0754, 0.3494], ["Hf", 0.3454, 0.0195, 0.4866], ["O", 0.1669, 0.9697, 0.5457], ["Al", 0.4738, 0.6848, 0.7272], ["Hf", 0.9846, 0.7486, 0.4929], ["O", 0.3732, 0.9919, 0.6731], ["O", 0.0507, 0.7804, 0.6708], ["Hf", 0.0173, 0.727, 0.8478], ["O", 0.3596, 0.5426, 0.2484], ["O", 0.9753, 0.6299, 0.3531], ["O", 0.5768, 0.3285, 0.7016], ["Hf", 0.3297, 0.6904, 0.355], ["Hf", 0.192, 0.9078, 0.7145], ["O", 0.6047, 0.8233, 0.1112], ["N", 0.3414, 0.1825, 0.093], ["Al", 0.7832, 0.2423, 0.4405], ["N", 0.1939, 0.7326, 0.2087], ["Hf", 0.4371, 0.8421, 0.9964], ["O", 0.185, 0.6944, 0.4792], ["O", 0.9431, 0.349, 0.6997], ["O", 0.3777, 0.5548, 0.483], ["O", 0.5465, 0.9535, 0.5057], ["O", 0.3049, 0.7495, 0.6914], ["Hf", 0.5616, 0.4708, 0.586], ["Al", 0.0276, 0.0772, 0.5486], ["Hf", 0.7531, 0.3599, 0.1903], ["Al", 0.7148, 0.0184, 0.4961], ["O", 0.6619, 0.567, 0.4746], ["Al", 0.1178, 0.0189, 0.9614], ["O", 0.7914, 0.778, 0.4726], ["Hf", 0.2689, 0.2072, 0.2546], ["O", 0.1522, 0.4994, 0.6445], ["O", 0.6202, 0.5856, 0.7338], ["O", 0.2861, 0.9462, 0.9129], ["Hf", 0.1919, 0.9168, 0.2466], ["Al", 0.2113, 0.287, 0.0117], ["O", 0.0925, 0.2214, 0.561], ["N", 0.8846, 0.3444, 0.0527], ["Hf", 0.9981, 0.7022, 0.1959], ["N", 0.7726, 0.5474, 0.2309], ["O", 0.0626, 0.8979, 0.8741]]}, "run_times": ["r²SCAN and HSE06 on the channel's crystal in our DFT code (8 atoms): 8 s on 16 vCPUs (Intel Xeon).", "melt, quench and vibrations of the glass with PET-MAD, 6 runs (111 atoms): 2,793 to 2,860 s each on 4 vCPUs (AMD EPYC).", "r²SCAN relaxation of the glass in our DFT code, 6 runs (111 atoms): 184 to 657 s each on 16 vCPUs (Intel Xeon).", "levels of the glass in our DFT code, once with HSE06 and twice with dielectric-dependent PBE0, 6 runs (111 atoms): 548 to 743 s each on 16 vCPUs (Intel Xeon).", "melt and quench of the insulator on the channel with PET-MAD, 10 runs (284 atoms): 650 to 2,319 s each on 16 vCPUs (AMD EPYC, Intel Xeon).", "r²SCAN relaxation of the stack in our DFT code, 10 runs (380 atoms): 240 to 732 s each on 16 vCPUs (Intel Xeon)."]}